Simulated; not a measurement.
{"formula": "Cs2MnBr4Cl2", "space_group": "I4/mmm", "property": "relaxed structure and formation energy", "method": {"name": "r²SCAN+U+rVV10 (U = 1.7 eV on Mn)", "program": "dft", "known_error": "On oxides and halides with a U in our tests, it missed measured formation enthalpies by 0.03 eV per atom and volumes by 2% on average. Its competing phases and elements may have used any of our builds. Put on one zero, their energies agreed within 0.13 meV per atom in nine of ten, but about one magnetic run in fifty ended in another state."}, "notes": ["A learned potential took the relaxation's first steps, and DFT finished it. No distortion of lower symmetry was looked for, except any that an order of spins or orbitals brings, so the crystal may be unstable against one.", "The hull is built from a list of measured and predicted phases of these elements, in the same method. Most of those were relaxed by a learned potential and then loosely by DFT, which in a few left the potential's cell as it was.", "The energies of the metals with a U, and of O₂, F₂ and Cl₂, each have a shift that is fitted to measured formation enthalpies.", "The formation energy is relative to bcc Cs, Mn's fitted energy, solid Br₂ and Cl₂'s fitted energy.", "Our list of phases has no other structure of this formula, so none was compared.", "Its gap is called direct or indirect in the zone of the magnetic cell, which is twice as large as the crystal's primitive cell and folds its bands.", "In our tests on five chlorides and bromides, the gap in r²SCAN with a U was up to 1.5 eV too narrow.", "r²SCAN+U+rVV10 can choose the wrong magnetic order, or give one to a crystal that really has none."], "caution": "Some of these results are doubtful; see the notes after them.", "values": {"formation_energy_eV_per_atom": -1.482, "energy_above_hull_meV_per_atom": 46, "band_gap_eV": 0.43, "gap_is_direct": false, "least_direct_gap_eV": 0.46, "density_g_per_cm3": 4.18, "volume_Å3_per_atom": 31.4, "magnetic_order": "antiferromagnetic", "kind_of_order_is_decided_in_this_method": true, "net_moment_μB_per_formula_unit": 0.0, "dimensions_of_bonding": 3, "is_polar": false, "nearest_neighbours_Å": {"Mn–Cl": 2.3, "Mn–Br": 2.49, "Cs–Cl": 3.67}, "neighbours": {"Cs": "4 Cl at 3.67 Å and 8 Br at 3.70 Å [CsCl₄Br₈ cuboctahedron]", "Mn": "2 Cl at 2.30 Å and 4 Br at 2.49 Å [MnCl₂Br₄ octahedron]", "Br": "1 Mn at 2.49 Å and 4 Cs at 3.70 Å", "Cl": "1 Mn at 2.30 Å and 4 Cs at 3.67 Å"}, "lowest_mixture_of_other_formulas": [{"formula": "CsBr3", "space_group": "Pnma", "share_of_atoms": 0.444, "formation_energy_eV_per_atom": -1.102, "structure_is_from": "the Materials Project"}, {"formula": "CsMnCl3", "space_group": "R-3m", "share_of_atoms": 0.37, "formation_energy_eV_per_atom": -1.982, "structure_is_from": "the Materials Project"}, {"formula": "CsMnBr3", "space_group": "P6_3/mmc", "share_of_atoms": 0.185, "formation_energy_eV_per_atom": -1.643, "structure_is_from": "the Materials Project"}], "energy_above_that_mixture_meV_per_atom": 46}, "structure": {"cell": {"a": 7.298, "c": 10.611}, "sites": [["Cs", "4d", 0, 0.5, 0.25], ["Mn", "2a", 0, 0, 0], ["Br", "8h", 0.241, 0.241, 0], ["Cl", "4e", 0, 0, 0.2166]], "relaxed_in": "r²SCAN+U+rVV10 (U = 1.7 eV on Mn)", "before_relaxation": {"source": "a calculated one from the Alexandria database", "space_group": "I4/mmm", "cell": {"a": 7.598, "c": 11.009}, "sites": [["Cs", "4d", 0, 0.5, 0.25], ["Mn", "2a", 0, 0, 0], ["Br", "8h", 0.2307, 0.2307, 0], ["Cl", "4e", 0, 0, 0.2076]]}}, "notes_on_the_results": {"notes": ["Occupations of the d shells' natural orbitals, out of 1 for each spin, with U = 1.7 eV on Mn: Mn, majority 1.00 × 3, 0.75, 0.67 and minority 0.29 × 2, 0.08 × 2, 0.07.", "The electrons with a U may settle in several states, and this is the lowest that a search found in this cell."]}, "run_times": {"relaxation_and_ground_state": ["The learned potential PET-OMat, first guess at the structure, which DFT may not use (9 atoms): 10 s on 4 vCPUs (AMD EPYC).", "r²SCAN+U+rVV10 single point, 11 runs (spin-polarised): from 9 s (9 atoms, 3×3×3 k-mesh) to 18 s (9 atoms, 128 k-points) on 4 vCPUs (AMD EPYC), summing to 2.0 min.", "r²SCAN+U+rVV10 single point, 5 runs (spin-polarised): from 6 s (18 atoms, 32 k-points, light settings) to 23 s (18 atoms, 216 k-points) on 16 vCPUs, summing to 59 s.", "r²SCAN+U+rVV10 relaxation (9 atoms, 75 k-points, spin-polarised, 5 steps): 11 s on 16 vCPUs (AMD EPYC).", "r²SCAN+U+rVV10 search for the lowest filling of the orbitals (18 atoms, 4 k-points, spin-polarised, light settings): 16 s on 4 vCPUs (AMD EPYC).", "r²SCAN+U+rVV10 single point with band energies, 2 runs (18 atoms, 216 k-points, spin-polarised): 24 s (bands at 8 k-points) and 32 s (bands at 53 k-points) on 16 vCPUs (AMD EPYC).", "Together these used 44 vCPU-minutes."]}}